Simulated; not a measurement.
{"formula": "LiCa2TcN4", "space_group": "Pmn2_1", "property": "band gap under pressure", "method": {"name": "r²SCAN, from cells of slightly less and more volume with the shape and atoms relaxed, at 0 K", "program": "dft", "known_error": "In our tests of r²SCAN on nine mostly stiff crystals without moments, the gap's dE/d ln V was on average 1.0 eV from the measured one and its dE/dP 7 meV per GPa, though a soft crystal's error per GPa can be many times that."}, "notes": ["The remaining notes are on the crystal's structure and ground state.", "The gap in r²SCAN is typically 20 to 30% too narrow, by our tests."], "caution": "Some of these results are doubtful; see the notes after them.", "structure": {"cell": {"a": 7.635, "b": 6.232, "c": 5.162}, "sites": [["Li", "2a", 0, 0.1406, 0], ["Ca", "4b", 0.2443, 0.3088, 0.4673], ["Tc", "2a", 0, 0.8312, 0.511], ["N", "2a", 0, 0.0999, 0.3833], ["N", "2a", 0, 0.8528, 0.8539], ["N", "4b", 0.2021, 0.6872, 0.4365]], "relaxed_in": "r²SCAN", "starting_structure": "a calculated one from the Alexandria database"}, "values": {"gap_slope_with_pressure_meV_per_GPa": 9.0, "gap_slope_with_log_volume_eV": -0.57, "least_direct_gap_slope_with_log_volume_eV": -0.64, "hydrostatic_bulk_modulus_GPa": 63.7}, "ground_state": {"method": "r²SCAN", "program": "dft", "energy_above_hull_meV_per_atom": 0, "band_gap_eV": 2.51, "magnetic_order": "none"}, "notes_on_the_results": {"notes": ["With 2% less and more volume (steps of 0.02 in ln V), and the shape and atoms relaxed, the pressure changes by +1.33 and −1.22 GPa, which is a bulk modulus of 63.7 GPa. Each 1% of volume changes a by 0.51%, b by 0.14% and c by 0.36%.", "The r²SCAN gap changes by +11 meV when squeezed and by −12 meV when stretched, so dE/d ln V is −0.57 eV and dE/dP is 9.0 meV per GPa.", "The least direct gap changes by +12 meV when squeezed and by −13 meV when stretched, so its dE/d ln V is −0.64 eV and its dE/dP is 10.0 meV per GPa.", "A small strain leads to a lower energy, so the structure may be unstable, and these results are for it with its symmetry kept.", "A slope of under 1 eV in the volume is within the method's error, so even its sign is unsure."]}, "run_times": {"this_property": ["r²SCAN relaxation in a fixed cell, 8 runs (16 atoms, 160 k-points): from 8 s (2 steps) to 36 s (4 steps) on 16 vCPUs, summing to 2.5 min.", "r²SCAN single point with band energies, 3 runs (16 atoms, 54 k-points, bands at 44 k-points): 20 to 54 s each on 4 vCPUs (Intel Xeon), summing to 95 s.", "Together these used 47 vCPU-minutes."]}}